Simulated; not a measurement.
{"formula": "AgBi5Te8", "space_group": "F-43m", "property": "refractive index and optical absorption", "method": {"name": "r²SCAN+rVV10 by independent particles, moved to HSE06's gap, without excitons, local fields, phonons or spin–orbit coupling", "program": "dft", "known_error": "In our test on PbTe, whose gap spin–orbit coupling nearly closes, this method falsely made it a solar cell of 28% efficiency."}, "notes": ["The onsets share the error of HSE06's gap. In our tests on 56 compounds of Tl, Pb or Bi, HSE06 without spin–orbit coupling missed the measured gap by 0.5 eV on average, and was usually too wide.", "The remaining notes are on the crystal's structure and ground state.", "The ground state's two gaps alone don't show whether spin–orbit coupling has inverted the bands.", "r²SCAN+rVV10 puts Cu's and Ag's filled d levels too high, so such a compound's gap is typically 0.6 to 1.1 eV too narrow, and can close.", "With spin–orbit coupling a gap in r²SCAN+rVV10 is usually too narrow, unless the bands are inverted, so it needn't be nearer the real one than the gap without."], "caution": "Some of these results are doubtful; see the notes after them.", "values": {"refractive_index_at_long_wavelengths": 3.92, "electronic_permittivity": 15.4, "refractive_index_at_589_nm": 5.0, "abbe_number": null, "onset_of_direct_absorption_at_1_per_μm_eV": 1.41, "onset_above_band_gap_eV": 0.26, "onset_of_direct_absorption_at_10_per_μm_eV": 1.53, "direct_absorption_at_589_nm_per_μm": 29, "efficiency_of_an_ideal_solar_cell_0.5_μm_thick_by_direct_absorption_percent": 25.4}, "structure": {"cell": {"a": 12.811}, "sites": [["Ag", "4a", 0, 0, 0], ["Bi", "4c", 0.25, 0.25, 0.25], ["Bi", "16e", 0.6308, 0.6308, 0.6308], ["Te", "16e", 0.3843, 0.3843, 0.3843], ["Te", "16e", 0.8728, 0.8728, 0.8728]], "relaxed_in": "r²SCAN+rVV10", "starting_structure": "a calculated one from the Alexandria database"}, "ground_state": {"method": "r²SCAN+rVV10", "program": "dft", "energy_above_hull_meV_per_atom": 90, "magnetic_order": "none"}, "notes_on_the_results": {"notes": ["Spin–orbit coupling takes much of HSE06's least direct gap, so this spectrum, which lacks it, may be far from the real one.", "Every transition is moved up by 0.22 eV, which makes the least direct gap 1.38 eV, as in HSE06. The band gap in HSE06 is 1.15 eV, and without phonons nothing is absorbed between the two.", "The transition across r²SCAN+rVV10's least direct gap, at X, is allowed: its Kane energy 2|p|²/m is 1.34 eV, as a mean over polarisations. That is summed over the 2 transitions within about 0.03 eV of the lowest.", "Up to 8 eV, the mean ε₂, smoothed by 0.1 eV, has peaks of 31 at 2.7 eV and 3.7 at 6.1 eV.", "Light of 589 nm lies above the direct gap, so the index there is the real part of a complex one, which we haven't tested and which can change fast with the wavelength. The index rises by 0.5969 from 656 to 486 nm, for an Abbe number of 6.7, which doesn't count, since the crystal absorbs at or near those wavelengths.", "Sunlight (AM1.5G) offers 42.3 mA/cm² above the band gap of 1.15 eV, of which a film 500 nm thick on a mirror, with no reflection at its front, absorbs 32.4 by direct transitions. With only the radiative loss of a perfect absorber with that gap, a film's efficiency would be 25.4%.", "Spin–orbit coupling, which is left out, narrows the least direct gap by 0.70 eV, and may move the onsets by as much. A solar cell's efficiency could be far from this one.", "Spin–orbit coupling may invert these bands, which would make this spectrum's edge false."]}, "run_times": {"this_property": ["HSE06 single point with band energies (14 atoms, 3×3×3 k-mesh, bands at 4 k-points): 43 s on 16 vCPUs (AMD EPYC).", "r²SCAN+rVV10 single point with independent-particle optics (14 atoms, 3×3×3 k-mesh, 200 bands, k·p interpolation between the k-points): 72 s on 4 vCPUs (AMD EPYC).", "r²SCAN+rVV10 single point with independent-particle optics (14 atoms, 3×3×3 k-mesh, 1 k-point for the optics, 25 empty bands): 41 s on 4 vCPUs (AMD EPYC).", "Together these used 19 vCPU-minutes."]}}